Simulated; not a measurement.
{"formula": "K2MgNp2S6", "space_group": "C2/m", "property": "band gap", "method": {"name": "HSE06, without phonons or spin–orbit coupling", "program": "dft", "known_error": "We have no test on such magnets, and in our tests on four magnetic dioxides of actinides HSE06 missed the measured gap by 0.3 eV on average."}, "notes": ["Whether the gap is direct is judged in the zone of the magnetic cell, which is twice as large as the crystal's primitive cell and folds its bands.", "Spin–orbit coupling, which is left out, splits a partly filled f shell, and may change this gap markedly.", "The remaining notes are on the crystal's structure and ground state.", "A partly filled 5f shell has several states in r²SCAN, and a calculation can end in one that is up to 0.1 eV per atom above the lowest, with another gap and another ranking of the magnetic orders.", "The ground state's moments on neptunium are the spins alone, without the orbital moments that spin–orbit coupling brings. The real moments on neptunium, and their order, may be quite different, or they may vanish.", "r²SCAN puts the filled 5f levels of neptunium too high and the empty ones too low, so the real gap may be much wider than r²SCAN's.", "r²SCAN+rVV10 can choose the wrong magnetic order, or give one to a crystal that really has none."], "structure": {"cell": {"a": 6.825, "b": 11.831, "c": 7.709, "beta": 106.79}, "sites": [["K", "4g", 0, 0.1643, 0], ["Mg", "2c", 0, 0, 0.5], ["Np", "4h", 0, 0.334, 0.5], ["S", "4i", 0.2623, 0, 0.3065], ["S", "8j", 0.23, 0.1673, 0.6963]], "relaxed_in": "r²SCAN+rVV10", "starting_structure": "a calculated one from the Alexandria database"}, "values": {"band_gap_eV": 2.6, "gap_type": "direct", "least_direct_gap_eV": 2.6, "band_gap_with_spin_orbit_eV": null}, "ground_state": {"method": "r²SCAN+rVV10", "program": "dft", "energy_above_hull_meV_per_atom": 30, "band_gap_eV": 1.14, "band_gap_with_spin_orbit_eV": 0.79, "magnetic_order": "antiferromagnetic"}, "notes_on_the_results": {"notes": ["HSE06 with spin–orbit coupling isn't set up here for magnets. The change that the coupling makes in r²SCAN+rVV10 would leave a gap of 2.25 eV, but what it does to this partly filled shell there needn't hold in HSE06."]}, "run_times": {"this_property": ["HSE06 single point with band energies, with its SCF unconverged (22 atoms, 12 k-points, bands at 7 k-points, spin-polarised): 2.1 min on 16 vCPUs (Intel Xeon).", "HSE06 single point with band energies, 2 runs (22 atoms, 12 k-points, spin-polarised): 13 min (bands at 8 k-points) and 46 min (bands at 7 k-points) on 16 vCPUs (Intel Xeon).", "PBEsol+U single point, 2 runs (22 atoms, 6 k-points, spin-polarised): 28 to 84 s each on 4 vCPUs (Intel Xeon).", "PBEsol+U single point (22 atoms, 6 k-points, spin-polarised): 70 s on 16 vCPUs (Intel Xeon).", "PBEsol+U search for the lowest filling of the orbitals (22 atoms, 6 k-points, spin-polarised, light settings): 6.6 min on 4 vCPUs (Intel Xeon).", "Together these used 17 vCPU-hours."]}}